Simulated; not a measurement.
{"conductor": "Os (hcp)", "space_group": "P6_3/mmc (194)", "shape": "a free-standing wire along [0001]", "atoms_in_the_bare_cut's_repeat": "Os5", "nominal_diameter_nm_at_r²SCAN's_lattice": 0.46, "series": ["The wires of Os (hcp) along [0001]"], "about": "The ballistic conductance counts the channels that are open along the current, with the atoms at rest. It's the most that this perfect periodic structure could pass, with ideal contacts, and isn't a resistivity: a real line conducts far less once it's longer than a mean free path, and roughness can scatter its surface's states most.", "method": "Plane-wave PAW DFT in VASP, in r²SCAN, PBEsol and RPBE, at 450 eV, with the datasets Os, about 11 Å of vacuum and no dipole correction. The structure is r²SCAN's, and in PBEsol and RPBE it's scaled evenly to that method's own bulk volume, without being relaxed again. The self-consistent run, which gives the work function, has a Gaussian smearing of 0.06 eV, and k-points that span 60 Å or more. In its fixed potential we took the bands and their slopes at 67 k-points in r²SCAN, on a mesh that is 5 times as fine near the Fermi level. Our own script then continued each level linearly across its cell of that mesh, found the chemical potential at 300 K, and averaged the number of open channels over the electrons' energies. The bulk's values are calculated likewise, along the same direction. The nominal diameter and cross-section are those of a cylinder that holds the conductor's atoms at the bulk's mean volume for an atom. The excess energy is at 0 K, over as much of the bulk crystal as its atoms make. 1 fΩ m² is 10⁻¹⁵ Ω m², and one quantum is 77.5 µS.", "structure_found_by": "Of the round cuts of about this diameter through the crystal, we took the one that breaks the fewest bonds for its girth, by a count of bonds and not by DFT. It keeps r²SCAN's bulk lattice along its axis, in the shortest repeat. PBEsol relaxed all its atoms, both as cut and from a shaken start with no symmetry. The shaken one ended no lower, to within 4 meV, so r²SCAN then relaxed the other. Longer repeats and other packings weren't searched, so it needn't be the lowest form, and a real wire might reconstruct or break up. r²SCAN's relaxation has 0.1 eV of smearing, and k-points that span 40 Å or more. With those it also tried a start with parallel moments and one with mixed signs. The cell is 0.069 eV lower with moments, so it was relaxed again with them, and the other methods start from those. Each method's final run also started from larger moments, whose state is taken, with no further relaxation, if it's over 3 meV lower. r²SCAN was also searched again with its final run's settings, from parallel and mixed moments, and the lowest settled state is taken if it's over 3 meV lower, in that method alone and with no further relaxation. Another magnetic order may be lower still.", "tests": "Our sums gave free electrons' exact conductance within 1% in one, two and three dimensions, but they can miscount at a node or a small gap, usually upwards, unless the mesh there is very fine. Several metals' bulk conductances are within about 1% of those that a second code, our DFT code, gave by another method, and CoSi's and CuAl2's within 3%. A finer mesh moved most tested bulks' by at most about 1%. In six wires, of Cu, Ru, Mo, NiAl, CoSi and NbAs, a cutoff of 600 eV, 5 Å more vacuum or denser k-points in the self-consistent run moved r²SCAN's conductance by at most 1.3%, its excess energy by 0.2% and its work function by 0.09 eV (2%). Two other settings matter more. ", "lab_check": "The conductance hasn't been checked against measurements. The work functions missed our check, on 24 clean faces of ten elements, in films of 1.5 nm or more, against Derry, Kern and Worth's recommended values (as arXiv:1902.07811 quotes them). On average r²SCAN's were 0.28 eV (5.9%) off, PBEsol's 0.20 eV (4.2%) and RPBE's 0.41 eV (8.7%), mostly too low, where our mark was 5%. Their changes between faces were 38 to 43% off, against a mark of 35%, though about 89% had the right sign.", "doubts": ["Some of these results are doubtful; see the notes after them."], "results": {"r²SCAN": {"ballistic_conductance_along": {"[0001]": {"in_quanta_of_2e2_over_h": 3.99, "per_area_of_the_cross_section_per_fOhm_m2": 1.9, "the_bulk's_per_fOhm_m2": 1.44, "over_the_bulk's": 1.32, "quanta_with_the_chemical_potential_shifted_by_eV": {"-0.2": 4.56, "-0.1": 4.03, "+0.1": 3.7, "+0.2": 2.99}, "percent_in_the_up_spin": 62, "conductivity_over_the_bulk's_if_all_states_had_one_lifetime": 0.976}}, "density_of_states_at_the_chemical_potential_per_eV_and_atom_of_the_conductor": 0.764, "the_bulk's_density_of_states": 0.577, "work_function_eV": 4.49, "excess_energy_eV_per_atom": 3.014, "excess_energy_per_nominal_surface_J_m2": 3.91, "moments_in_the_atoms'_spheres_muB": {"least": -0.04, "most": 0.93, "sum": 1.19}}, "PBEsol": {"lengths_scaled_by": 0.9967, "ballistic_conductance_along": {"[0001]": {"in_quanta_of_2e2_over_h": 4.76, "per_area_of_the_cross_section_per_fOhm_m2": 2.28, "the_bulk's_per_fOhm_m2": 1.45, "over_the_bulk's": 1.58, "quanta_with_the_chemical_potential_shifted_by_eV": {"-0.2": 3.36, "-0.1": 4.39, "+0.1": 5.43, "+0.2": 5.29}, "percent_in_the_up_spin": 60, "conductivity_over_the_bulk's_if_all_states_had_one_lifetime": 1.17}}, "density_of_states_at_the_chemical_potential_per_eV_and_atom_of_the_conductor": 1.21, "the_bulk's_density_of_states": 0.59, "work_function_eV": 4.56, "excess_energy_eV_per_atom": 3.21, "excess_energy_per_nominal_surface_J_m2": 4.19, "moments_in_the_atoms'_spheres_muB": {"least": -0.02, "most": 0.32, "sum": 0.36}}, "RPBE": {"lengths_scaled_by": 1.0085, "ballistic_conductance_along": {"[0001]": {"in_quanta_of_2e2_over_h": 4.03, "per_area_of_the_cross_section_per_fOhm_m2": 1.89, "the_bulk's_per_fOhm_m2": 1.41, "over_the_bulk's": 1.34, "quanta_with_the_chemical_potential_shifted_by_eV": {"-0.2": 4.31, "-0.1": 4.33, "+0.1": 4.37, "+0.2": 5.1}, "percent_in_the_up_spin": 62, "conductivity_over_the_bulk's_if_all_states_had_one_lifetime": 1.03}}, "density_of_states_at_the_chemical_potential_per_eV_and_atom_of_the_conductor": 0.893, "the_bulk's_density_of_states": 0.629, "work_function_eV": 4.37, "excess_energy_eV_per_atom": 2.662, "excess_energy_per_nominal_surface_J_m2": 3.4, "moments_in_the_atoms'_spheres_muB": {"least": -0.04, "most": 0.57, "sum": 0.63}}, "PBEsol+SOC": {"no_result": "It's magnetic in PBEsol, and we added spin–orbit coupling only where there are no moments."}}, "agreement_on_the_conductance_per_area": {"[0001]": {"range_across_methods_as_percent_of_their_mean": 20, "it_is": "above the bulk's in every method"}}, "inside_the_wire": {"about": "In r²SCAN. The shares of the conductance along [0001] weigh each state by its projections on the atoms' spheres, which favour d orbitals.", "a_bond_joins_atoms_of_the_ideal_cut_within_A": 3.21, "percent_of_the_bulk's_bonds_lost": 60, "mean_change_in_a_bond's_length_percent": -7.3, "widest_distance_across_between_nuclei_A": 2.6, "percent_of_atoms_that_lost_a_bond": 100, "percent_of_the_conductance_on_those": 100}, "structure_in_r²SCAN": {"repeat_A": [[4.3192, 0.0, 0.0]], "currents'_directions": {"[0001]": [1.0, 0.0, 0.0]}, "atoms_A": [["Os", 1.08, 3.625, 7.563], ["Os", 3.239, 4.802, 6.515], ["Os", 3.239, 2.448, 6.515], ["Os", 1.08, 4.784, 5.4], ["Os", 1.08, 2.466, 5.4]], "their_moments_muB": [0.88, 0.18, 0.18, -0.02, -0.02]}, "notes_on_the_results": {"doubts": ["The density hadn't fully settled in the relaxation's last step, so the structure and the moments that are listed with it are less sure.", "It has moments in r²SCAN, unlike the bulk in these runs. r²SCAN tends to overestimate a metal's moments, so they may be too large or spurious.", "The methods differ by over half on the largest moment, which is part of their spread.", "In r²SCAN a start from larger moments didn't settle or gave no result."]}, "run_times": ["r²SCAN relaxation of a bulk crystal, in VASP, 2 runs (2 atoms): 18 to 80 s each on 16 vCPUs (AMD EPYC, Intel Xeon).", "r²SCAN bands of a bulk crystal, in VASP (2 atoms): 145 s on 16 vCPUs (AMD EPYC).", "PBEsol relaxation of a bulk crystal, in VASP, 2 runs (2 atoms): 9 to 31 s each on 16 vCPUs (AMD EPYC, Intel Xeon).", "PBEsol bands of a bulk crystal, in VASP (2 atoms): 44 s on 16 vCPUs (Intel Xeon).", "RPBE relaxation of a bulk crystal, in VASP, 2 runs (2 atoms): 13 to 30 s each on 16 vCPUs (AMD EPYC, Intel Xeon).", "RPBE bands of a bulk crystal, in VASP (2 atoms): 77 s on 16 vCPUs (AMD EPYC).", "PBEsol bands with spin–orbit coupling of a bulk crystal, in VASP (2 atoms): 180 s on 16 vCPUs (Intel Xeon).", "PBEsol relaxation of a wire, in VASP, 2 runs (5 atoms): 53 to 59 s each on 16 vCPUs (Intel Xeon).", "r²SCAN relaxation of a wire, in VASP, 2 runs (5 atoms): 82 to 376 s each on 16 vCPUs (AMD EPYC, Intel Xeon).", "r²SCAN single point of a wire, in VASP, 5 runs (5 atoms): 189 to 783 s each on 16 vCPUs (AMD EPYC, Intel Xeon).", "r²SCAN bands of a wire, in VASP (5 atoms): 958 s on 16 vCPUs (AMD EPYC).", "r²SCAN single point of a bulk crystal, in VASP (2 atoms): 27 s on 16 vCPUs (Intel Xeon).", "PBEsol bands of a wire, in VASP (5 atoms): 550 s on 16 vCPUs (AMD EPYC).", "PBEsol single point of a wire, in VASP (5 atoms): 34 s on 16 vCPUs (AMD EPYC).", "PBEsol single point of a bulk crystal, in VASP (2 atoms): 14 s on 16 vCPUs (AMD EPYC).", "RPBE bands of a wire, in VASP (5 atoms): 218 s on 16 vCPUs (AMD EPYC).", "RPBE single point of a wire, in VASP (5 atoms): 112 s on 16 vCPUs (Intel Xeon).", "RPBE single point of a bulk crystal, in VASP (2 atoms): 16 s on 16 vCPUs (AMD EPYC)."]}